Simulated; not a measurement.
{"conductor": "Ru (hcp)", "grain_boundary": "asymmetric 70° boundary (10 -6 -4 1)/(8 -6 -2 -9)", "guest": "S", "series": ["S at the asymmetric 70° boundary (10 -6 -4 1)/(8 -6 -2 -9) of Ru (hcp)", "1.99 guests per nm² at the asymmetric 70° boundary (10 -6 -4 1)/(8 -6 -2 -9) of Ru (hcp)"], "method_of_the_energies": "Plane-wave PAW DFT in our DFT code, at 0 K, without vibrations or spin–orbit coupling. The periodic cell has 240 atoms, and two boundaries about 16 Å apart, which an inversion makes alike. r²SCAN relaxed its atoms (to 0.015 eV/Å, on a coarser mesh, and without the program's test for saddles) and its third vector. The energies are single points on a mesh of 20 k-points in the whole zone, in a single layer along the normal, with a Gaussian smearing of 0.15 eV extrapolated to none, and with the search for lower electronic states on. Those in PBEsol and RPBE are on r²SCAN's structures, scaled evenly to each method's own bulk volume. The plane waves fade out smoothly around 540 eV in r²SCAN, 510 eV in PBEsol and 510 eV in RPBE. The segregation energy is the mean cost of moving a guest to the boundary from the perfect crystal, so a negative one favours the boundary. In the perfect crystal the guest has the lowest of 3 forms that r²SCAN relaxed, in holes that a learned potential proposed or in an atom's place. That cell is fixed, and has 144 sites and 66 k-points. Any of the host's atoms that are gained or lost count at the bulk's energy. The clean boundary has the same cutoffs and k-points.", "method_of_the_resistance": "Landauer transmission at zero bias between two semi-infinite perfect crystals, from plane-wave PAW DFT in our DFT code, in r²SCAN, PBEsol and LAK (the meta-GGA of Lebeda, Aschebrock and Kümmel), all on one structure. The junction's potential comes from a slab of 345 atoms, with about 15 Å or more of each crystal, k-points that span 38 Å or more, a Gaussian smearing of 0.1 eV and no search for lower electronic states. Each crystal's potential comes from a bulk run of its own. The plane waves fade out smoothly around 540 eV in r²SCAN, 510 eV in PBEsol and 570 eV in LAK. The conductance per area, G, is averaged over the electrons' energies at 300 K, with the atoms at rest, and is summed over 52 inequivalent k-points in r²SCAN, on a fixed mesh of 10×10. With G₁ and G₂ the perfect crystals' ballistic conductances, the specific resistance is 1/G − (1/G₁ + 1/G₂)/2, a formula that takes the arriving electrons' directions to be randomised. 1 fΩ m² is 10⁻¹⁵ Ω m². The junction is one boundary of the periodic cell, cut midway to the next on each side, and not relaxed again. The program's second, refined self-consistent run was left out.", "structure_found_by": "The clean boundary is the lowest that r²SCAN relaxed after a search on learned potentials. Each of its repeats was given 2 guests. 2 independent searches, and one more from their best, made 2,915 trials on the learned NEP89 and PET-MAD-XS, many with annealing, that varied the guests' places and the host's atoms. The learned PET-MAD ranked the best, and another learned potential annealed the lowest again. r²SCAN relaxed 8 candidates, and this is the lowest that ended soundly, as the relaxation's mesh ranked them. No larger repeat was tried, and the search kept the boundary to a layer about 10 Å thick. The host could rebuild, so the added resistance includes any change of the host's own form, and the segregation energy any gain that the clean boundary's search had missed.", "tests": "For three lone O and C atoms at such boundaries in Ru and Cu, finer meshes at the boundary changed the segregation energy by at most 0.025 eV (2.5%). A finer sum over k-points, with 15 Å of each crystal in place of 11, changed the added resistance by at most 3% of itself. Thicker grains weren't tested with a guest. Without one, grains about 1.7 times as thick changed the resistance by 7% in MoSi2, by 4% in Cu and by under 2% in seven other conductors. On 15 ordered grain boundaries in 11 conductors, 25 Å of each crystal in the slab changed the resistance by at most 0.5%. As a second code, SIESTA with TBtrans repeated 21 of our smaller general boundaries and faults in PBEsol, on the same structures and by the same formula. Of those, 9 had guests, and all were drawn at random. Our DFT code's whole resistance differed from SIESTA's by a median 0.9%, and by at most 19%.", "lab_check": "We found no usable measurement of what a known amount of an impurity adds to a boundary's resistance. On elemental metals' clean boundaries this method missed its lab check, as in earlier studies, since real polycrystals resisted up to several times as much. These energies haven't been compared with measurements.", "geometry": {"chosen": "At random, from the boundaries with unlike planes on the two sides that fit a small periodic cell, are turned by over 15° and lie over 10° from a symmetric one. It stands for a general boundary, but isn't a draw from a real film's.", "lower grain": {"plane": "(10 -6 -4 1)", "along_x": "[0 -1 1 -2]"}, "upper grain": {"plane": "(8 -6 -2 -9)", "along_x": "[-2 -5 7 0]"}, "disorientation_deg": 70, "that_smallest_equivalent_rotation's_axis_from_the_boundary's_normal_deg": 36, "largest_strain_of_either_grain_in_the_plane_percent": 0.14, "r²SCAN_lattice_constants_A": [2.704, 2.704, 4.262]}, "doubts": ["Some of these results are doubtful; see the notes after them."], "guests_per_nm2": 1.99, "segregation_energy_eV": {"r²SCAN": -3.22, "PBEsol": -3.21, "RPBE": -2.96}, "resistance": {"r²SCAN": {"specific_resistance_fOhm_m2": 0.79, "conductance_per_fOhm_m2": 0.7023, "perfect_crystal's_ballistic_conductance_per_fOhm_m2": {"lower grain": 1.48, "upper grain": 1.69}, "percent_of_channels_reflected": {"lower grain": 52.6, "upper grain": 58.3}, "percent_that_must_reflect_for_want_of_a_channel_at_the_same_wavevector_of_this_cell": {"lower grain": 0.0, "upper grain": 12.0}, "change_in_the_resistance_on_every_other_k_point_percent": 0.2}, "PBEsol": {"specific_resistance_fOhm_m2": 0.793, "conductance_per_fOhm_m2": 0.6995, "perfect_crystal's_ballistic_conductance_per_fOhm_m2": {"lower grain": 1.48, "upper grain": 1.68}, "percent_of_channels_reflected": {"lower grain": 52.6, "upper grain": 58.3}, "percent_that_must_reflect_for_want_of_a_channel_at_the_same_wavevector_of_this_cell": {"lower grain": 0.0, "upper grain": 13.0}, "change_in_the_resistance_on_every_other_k_point_percent": 0.1}, "LAK": {"specific_resistance_fOhm_m2": 0.798, "conductance_per_fOhm_m2": 0.699, "perfect_crystal's_ballistic_conductance_per_fOhm_m2": {"lower grain": 1.48, "upper grain": 1.69}, "percent_of_channels_reflected": {"lower grain": 52.9, "upper grain": 58.6}, "percent_that_must_reflect_for_want_of_a_channel_at_the_same_wavevector_of_this_cell": {"lower grain": 0.0, "upper grain": 12.0}, "change_in_the_resistance_on_every_other_k_point_percent": 0.1}}, "its_range_across_methods_as_percent_of_their_mean": 0.9, "resistivity_that_one_such_boundary_across_a_line_every_10_nm_would_add_uOhm_cm": {"r²SCAN": 7.9, "PBEsol": 7.93, "LAK": 7.98}, "the_clean_boundary": {"r²SCAN_energy_J_m2": 2.21, "specific_resistance_fOhm_m2": {"r²SCAN": 0.76, "PBEsol": 0.763, "LAK": 0.765}}, "added_resistance": {"fOhm_m2": {"r²SCAN": 0.031, "PBEsol": 0.03, "LAK": 0.033}, "as_percent_of_the_clean": {"r²SCAN": 4.0, "PBEsol": 4.0, "LAK": 4.3}, "agreement": "Every method has the resistance rise.", "fOhm_m2_on_every_other_k_point": {"r²SCAN": 0.03, "PBEsol": 0.03, "LAK": 0.03}}, "the_boundary": {"about": "In r²SCAN, against the perfect crystal with as many atoms. An atom is disturbed if its dozen or so nearest neighbours lie, as a root mean square, over 0.26 Å from their places on either side. Those counts, the distances and the holes are of the host's atoms alone. A guest's neighbours reach to 1.25 times its shortest bond to another element, allowing for the atoms' sizes.", "guests": [{"height_over_the_boundary's_plane_A": 1.4, "neighbours_A": [["Ru", 2.17], ["Ru", 2.28], ["Ru", 2.29], ["Ru", 2.32], ["Ru", 2.33], ["Ru", 2.6], ["Ru", 2.67]], "Voronoi_volume_A3": 12.6, "Bader_charge_e": -0.6}, {"height_over_the_boundary's_plane_A": -0.2, "neighbours_A": [["Ru", 2.2], ["Ru", 2.22], ["Ru", 2.23], ["Ru", 2.26], ["Ru", 2.56], ["Ru", 2.64]], "Voronoi_volume_A3": 13.4, "Bader_charge_e": -0.53}], "the_guest_in_the_bulk": {"sort": "in an atom's place", "neighbours_A": [["Ru", 2.35], ["Ru", 2.35], ["Ru", 2.52], ["Ru", 2.52], ["Ru", 2.55], ["Ru", 2.56], ["Ru", 2.81], ["Ru", 2.81]], "Voronoi_volume_A3": 13.7, "Bader_charge_e": -0.57}, "with_the_guests": {"repeat's_area_A2": 100.7, "excess_volume_A3_per_A2": 0.51, "disturbed_atoms_per_nm2": 33.8, "thickness_of_their_layer_A": 6.1, "change_in_pairs_within_3.24_A_per_nm2": {"Ru–Ru": -18.9}, "shortest_distances_A": {"Ru–Ru": {"here": 2.41, "in_the_bulk": 2.64}}, "roomiest_hole's_distance_to_its_atoms_A": {"here": 2.25, "in_the_bulk": 1.89}}, "clean": {"repeat's_area_A2": 100.7, "excess_volume_A3_per_A2": 0.29, "disturbed_atoms_per_nm2": 38.7, "thickness_of_their_layer_A": 6.9, "change_in_pairs_within_3.24_A_per_nm2": {"Ru–Ru": -16.9}, "shortest_distances_A": {"Ru–Ru": {"here": 2.39, "in_the_bulk": 2.64}}, "roomiest_hole's_distance_to_its_atoms_A": {"here": 2.11, "in_the_bulk": 1.89}}}, "structure": {"repeat_in_the_plane_A": [[9.7382, 0.0, 0.0], [4.1066, 10.3436, 0.0]], "lower_crystal": {"fills_the_heights_below_A": -0.134, "vectors_A": [[-9.7382, 0.0, 0.0], [-4.1066, -10.3436, 0.0], [-3.7427, -2.0334, 0.2681]], "atoms_A": [["Ru", 5.054, 1.687, -1.586], ["Ru", 3.558, 0.169, -0.022]]}, "atoms_between_A": [["Ru", 3.563, 0.165, -0.017], ["Ru", 10.282, 10.179, 0.017], ["Ru", 3.915, 8.478, 0.246], ["Ru", 6.541, 8.137, 0.289], ["Ru", 9.912, 6.445, 0.518], ["Ru", 2.8, 6.111, 0.555], ["Ru", 6.175, 4.413, 0.784], ["Ru", 8.794, 4.076, 0.819], ["Ru", 2.442, 2.379, 1.042], ["Ru", 5.058, 2.039, 1.087], ["Ru", 8.42, 0.343, 1.299], ["Ru", 1.317, 0.0, 1.358], ["Ru", 8.783, 8.662, 1.584], ["Ru", 11.405, 8.313, 1.639], ["Ru", 5.041, 6.628, 1.878], ["Ru", 7.671, 6.284, 1.914], ["Ru", 11.053, 4.594, 2.109], ["Ru", 3.934, 4.254, 2.154], ["Ru", 7.305, 2.554, 2.395], ["Ru", 9.933, 2.212, 2.406], ["Ru", 3.555, 0.526, 2.682], ["Ru", 6.174, 0.186, 2.725], ["Ru", 3.919, 8.824, 2.921], ["Ru", 6.536, 8.495, 2.979], ["Ru", 9.914, 6.804, 3.226], ["Ru", 2.78, 6.471, 3.256], ["Ru", 8.813, 4.407, 3.472], ["Ru", 6.194, 4.761, 3.489], ["Ru", 2.442, 2.731, 3.733], ["Ru", 5.061, 2.397, 3.787], ["Ru", 8.431, 0.686, 3.965], ["Ru", 1.325, 0.344, 4.035], ["Ru", 8.776, 9.008, 4.268], ["Ru", 11.364, 8.691, 4.309], ["Ru", 5.058, 6.95, 4.508], ["Ru", 7.653, 6.658, 4.594], ["Ru", 11.062, 4.921, 4.801], ["Ru", 3.952, 4.607, 4.81], ["Ru", 9.955, 2.552, 5.038], ["Ru", 7.332, 2.892, 5.097], ["Ru", 3.551, 0.868, 5.369], ["Ru", 6.164, 0.555, 5.397], ["Ru", 3.886, 9.103, 5.533], ["Ru", 6.608, 8.813, 5.707], ["Ru", 9.912, 7.201, 5.917], ["Ru", 12.416, 6.819, 5.936], ["Ru", 8.814, 4.852, 6.036], ["Ru", 6.2, 5.26, 6.237], ["Ru", 5.065, 2.879, 6.352], ["Ru", 2.402, 3.045, 6.475], ["Ru", 8.47, 0.893, 6.531], ["Ru", 1.318, 0.613, 6.721], ["Ru", 8.797, 9.404, 6.93], ["Ru", 11.501, 8.886, 7.252], ["Ru", 3.774, 5.123, 7.268], ["S", 4.7, 8.64, 7.521], ["Ru", 10.87, 5.177, 7.526], ["Ru", 9.777, 2.751, 7.561], ["Ru", 7.819, 6.991, 7.583], ["Ru", 7.021, 2.226, 7.951], ["Ru", 8.108, 4.571, 8.321], ["Ru", 4.38, 1.793, 8.425], ["Ru", 6.586, 9.213, 8.536], ["Ru", 5.305, 6.766, 8.633], ["Ru", 5.584, 4.182, 8.744], ["Ru", 1.804, 1.538, 8.998], ["S", 9.103, 9.616, 9.063], ["Ru", 12.3, 6.497, 9.155], ["Ru", 2.895, 3.835, 9.23], ["Ru", 8.924, 1.156, 9.389], ["Ru", 3.658, 8.865, 9.485], ["Ru", 9.679, 6.109, 9.69], ["Ru", 10.082, 3.519, 9.893], ["Ru", 10.883, 8.507, 9.978], ["Ru", 6.358, 0.818, 10.034], ["Ru", 7.025, 5.746, 10.298], ["Ru", 7.45, 3.118, 10.37], ["Ru", 8.15, 8.084, 10.524], ["Ru", 3.644, 0.393, 10.597], ["Ru", 4.427, 5.413, 10.756], ["Ru", 4.795, 2.769, 10.86], ["Ru", 1.091, 0.058, 11.024], ["Ru", 5.57, 7.773, 11.091], ["Ru", 11.576, 5.052, 11.323], ["Ru", 2.192, 2.418, 11.446], ["Ru", 12.287, 10.009, 11.609], ["Ru", 2.941, 7.419, 11.633], ["Ru", 8.943, 4.685, 11.889], ["Ru", 9.317, 2.033, 11.929], ["Ru", 9.673, 9.635, 12.146], ["Ru", 10.064, 7.041, 12.161], ["Ru", 6.313, 4.301, 12.421], ["Ru", 6.68, 1.672, 12.478], ["Ru", 7.051, 9.267, 12.669], ["Ru", 7.436, 6.671, 12.72], ["Ru", 3.695, 3.926, 12.955], ["Ru", 4.075, 1.302, 13.024], ["Ru", 4.434, 8.915, 13.216], ["Ru", 4.812, 6.314, 13.231], ["Ru", 10.8, 3.564, 13.497], ["Ru", 1.448, 0.929, 13.526], ["Ru", 11.553, 8.546, 13.74], ["Ru", 11.928, 5.935, 13.788], ["Ru", 8.186, 3.183, 14.016], ["Ru", 8.568, 0.561, 14.07], ["Ru", 8.93, 8.172, 14.285], ["Ru", 9.312, 5.573, 14.333], ["Ru", 5.563, 2.822, 14.572], ["Ru", 5.943, 0.199, 14.6], ["Ru", 6.302, 7.811, 14.821], ["Ru", 6.684, 5.196, 14.863], ["Ru", 2.942, 2.452, 15.093], ["Ru", 7.424, 10.166, 15.135], ["Ru", 3.691, 7.438, 15.35], ["Ru", 4.067, 4.829, 15.403], ["Ru", 10.062, 2.08, 15.624], ["Ru", 4.806, 9.811, 15.672], ["Ru", 10.803, 7.077, 15.894], ["Ru", 11.18, 4.466, 15.938], ["Ru", 7.439, 1.712, 16.169], ["Ru", 11.922, 9.439, 16.208]], "upper_crystal": {"fills_the_heights_above_A": 16.318, "vectors_A": [[-9.7382, 0.0, 0.0], [-4.1066, -10.3436, 0.0], [0.7426, 4.988, 0.2679]], "atoms_A": [["Ru", 8.181, 6.702, 16.43], ["Ru", 8.559, 4.086, 16.474]]}}, "notes_on_the_results": {"doubts": ["The host has changed its form, which the added resistance includes. With the guests taken out again, r²SCAN relaxes it to 0.50 eV a repeat above the clean form, where it has 0.733 fΩ m² against the clean form's 0.76."]}, "run_times": ["search for the boundary's low forms, on the learned potentials NEP89, PET-MAD-XS and PET-MAD, 3 runs: 3,689 to 3,797 s each on 32 vCPUs (AMD EPYC, Intel Xeon).", "anneals by molecular dynamics, and relaxations with a learned potential, and not DFT (240 atoms): 500 s on one shared H100.", "r²SCAN relaxation of a form of the boundary, in our DFT code, 8 runs (240 atoms): 292 to 801 s each on 32 vCPUs (AMD EPYC 9755, Intel Xeon).", "r²SCAN single points of the grains' perfect crystals, in our DFT code, 2 runs (2 atoms): 10 to 12 s each on one H200.", "r²SCAN relaxation of the clean boundary, in our DFT code (236 atoms): 16 s on one H200.", "relaxations of the guest in the perfect crystal's holes, on the learned potential PET-MAD (145 atoms): 123 s on 32 vCPUs (AMD EPYC).", "r²SCAN relaxation of the guest in the perfect crystal, in our DFT code, 3 runs (144 to 145 atoms): 16 to 24 s each on one H200.", "r²SCAN single point of the perfect supercell, in our DFT code (144 atoms): 56 s on 16 vCPUs (AMD EPYC).", "r²SCAN single point of the guest in the perfect crystal, in our DFT code (144 atoms): 105 s on one H200.", "r²SCAN single point of the perfect supercell, in our DFT code (144 atoms): 72 s on one H200.", "PBEsol relaxation of the bulk, in our DFT code (2 atoms): 8 s on 16 vCPUs (AMD EPYC).", "PBEsol single point of the guest in the perfect crystal, in our DFT code (144 atoms): 54 s on one H200.", "PBEsol single point of the perfect supercell, in our DFT code (144 atoms): 40 s on one H200.", "RPBE relaxation of the bulk, in our DFT code (2 atoms): 9 s on 16 vCPUs (AMD EPYC).", "RPBE single point of the guest in the perfect crystal, in our DFT code (144 atoms): 59 s on one H200.", "RPBE single point of the perfect supercell, in our DFT code (144 atoms): 44 s on one H200.", "r²SCAN single point of the bicrystal with its guests, in our DFT code (240 atoms): 122 s on one H100.", "PBEsol single point of the bicrystal with its guests, in our DFT code (240 atoms): 52 s on one H100.", "PBEsol single points of the grains' perfect crystals, in our DFT code (2 atoms): 13 s on one H200.", "RPBE single point of the bicrystal with its guests, in our DFT code (240 atoms): 64 s on one H100.", "RPBE single points of the grains' perfect crystals, in our DFT code (2 atoms): 9 s on one H200.", "r²SCAN single point of the bicrystal, in our DFT code (236 atoms): 90 s on one H200.", "PBEsol single point of the bicrystal, in our DFT code (236 atoms): 50 s on one H200.", "RPBE single point of the bicrystal, in our DFT code (236 atoms): 46 s on one H200.", "r²SCAN transmission in our DFT code, 2 runs (343 to 345 atoms): 329 to 345 s each on one H100.", "PBEsol transmission in our DFT code (345 atoms): 314 s on one H100.", "LAK transmission in our DFT code (345 atoms): 374 s on one H100.", "r²SCAN transmission in our DFT code (343 atoms): 297 s on one H200.", "PBEsol transmission in our DFT code (343 atoms): 279 s on one H200.", "LAK transmission in our DFT code (343 atoms): 324 s on one H200.", "r²SCAN relaxation of the boundary with its guests taken out again, in our DFT code (236 atoms): 699 s on 32 vCPUs (AMD EPYC 9755)."]}